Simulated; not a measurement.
{"formula": "PdC4N2H6Br2", "space_group": "P2_1/c", "property": "relaxed structure and formation energy", "method": {"name": "r²SCAN+rVV10", "program": "dft", "known_error": "On molecular and organic crystals with hydrogen in our tests, none with a Hubbard U, it put 14 formation energies 0.1 eV per atom below their measured enthalpies, and made volumes 5% too small, on average. Its competing phases and elements may have used any of our builds. Put on one zero, their energies agreed within 0.13 meV per atom in nine of ten, but about one magnetic run in fifty ended in another state."}, "notes": ["The hull is built from a list of measured and predicted phases of these elements, in the same method. Most of those were relaxed by a learned potential and then loosely by DFT, which in a few left the potential's cell as it was.", "In our tests the cohesive energies of 22 transition metals missed by 0.4 eV per atom on average, and a compound carries its elements' errors in proportion.", "The formation energy leaves out zero-point energy, which matters with so much hydrogen.", "The cohesive energy is relative to free atoms, and not to free molecules.", "An organic compound can lie far above the hull and still keep, since its bonds change only over high barriers.", "A label such as C1 counts that element's sites, in the structure's order.", "Our list of phases has no other structure of this formula, so none was compared.", "In a crystal of molecules, the gap in r²SCAN+rVV10 was typically 35 to 45% narrower than by G₀W₀ in our tests."], "structure": {"cell": {"a": 5.136, "b": 11.886, "c": 7.007, "beta": 89.96}, "sites": [["Pd", "2a", 0, 0, 0], ["C", "4e", 0.3754, 0.1321, 0.6025], ["C", "4e", 0.4278, 0.5902, 0.7709], ["N", "4e", 0.2695, 0.5552, 0.6715], ["H", "4e", 0.2803, 0.2061, 0.6638], ["H", "4e", 0.2289, 0.067, 0.579], ["H", "4e", 0.4654, 0.1548, 0.4664], ["Br", "4e", 0.1107, 0.6486, 0.2732]], "relaxed_in": "r²SCAN+rVV10", "before_relaxation": {"source": "a measured one from the Crystallography Open Database", "space_group": "P2_1/c", "cell": {"a": 5.198, "b": 12.069, "c": 7.074, "beta": 90.33}, "sites": [["Pd", "2a", 0, 0, 0], ["C", "4e", 0.3889, 0.153, 0.6172], ["C", "4e", 0.4168, 0.6036, 0.761], ["N", "4e", 0.2656, 0.5645, 0.6656], ["H", "4e", 0.264, 0.1958, 0.6853], ["H", "4e", 0.2975, 0.0919, 0.5571], ["H", "4e", 0.4701, 0.1978, 0.5229], ["Br", "4e", 0.1112, 0.6311, 0.2547]]}}, "values": {"formation_energy_eV_per_atom": -0.106, "energy_above_hull_meV_per_atom": 275, "cohesive_energy_eV_per_atom": 4.23, "band_gap_eV": 2.4, "gap_is_direct": true, "least_direct_gap_eV": 2.4, "density_g_per_cm3": 2.7, "volume_Å3_per_atom": 14.26, "magnetic_order": "none", "dimensions_of_bonding": 0, "is_polar": false, "nearest_neighbours_Å": {"C–H": 1.09, "C–N": 1.15, "Pd–N": 1.95, "Pd–Br": 2.44}, "neighbours": {"Pd": "2 N at 1.95 Å (180° apart) and 2 Br at 2.44 Å [PdN₂Br₂ square]", "C1": "3 H at 1.09 Å and 1 C at 1.43 Å", "C2": "1 N at 1.15 Å and 1 C at 1.43 Å (N–C–C 179°)", "N": "1 C at 1.15 Å and 1 Pd at 1.95 Å (C–N–Pd 178°)", "H1, H2 and H3": "1 C at 1.09 Å", "Br": "1 Pd at 2.44 Å"}, "lowest_mixture_of_other_formulas": [{"formula": "NH4Br", "space_group": "P-43m", "share_of_atoms": 0.6, "formation_energy_eV_per_atom": -0.6, "structure_is_from": "the Materials Project"}, {"formula": "C", "share_of_atoms": 0.267}, {"formula": "PdBr2", "space_group": "P2_1/c", "share_of_atoms": 0.05, "formation_energy_eV_per_atom": -0.4, "structure_is_by_analogy": true}, {"formula": "Pd", "share_of_atoms": 0.05}, {"formula": "N2", "space_group": "P4_2/mnm", "share_of_atoms": 0.033, "formation_energy_eV_per_atom": -0.047, "structure_is_from": "the Materials Project"}], "energy_above_that_mixture_meV_per_atom": 275}, "measured": ["Measured at 173 K: a = 5.198 Å, b = 12.069 Å, c = 7.074 Å and β = 90.33° (Ademi et al., Acta Crystallographica E, 2006; COD 2208816). The relaxed volume is 3.6% smaller. In the measured cell, the relaxed fractional coordinates put every atom but H within 0.29 Å of its measured place, and every H within 0.66 Å. A measured place of H is often rough, above all where it was found with X-rays, which hardly see H and put it too near the atom that it is bonded to.", "Measured: volume 14.79 Å³/atom (173 K, diffraction)."], "notes_on_the_results": {"notes": ["DFT reaches this structure both by itself and after a learned potential has taken the relaxation's first steps. No distortion of lower symmetry was looked for, except any that an order of spins or orbitals brings, so the crystal may be unstable against one.", "The strongest bonds, judged by their lengths, form separate PdC₄N₂H₆Br₂ groups, and the shortest contact between those is H–Br at 2.68 Å. Between atoms other than H it is C–Br at 3.51 Å.", "The formation energy is relative to fcc Pd (ferromagnetic in r²SCAN+rVV10, unlike the real metal; the moments lower that metal by about 10 meV per Pd atom), graphite, N₂ molecules, H₂ molecules and solid Br₂.", "No moments survive from a start with parallel spins.", "The band gap is direct, at a point near k = (0.15, 0, 0.3). The valence bands are as high at Γ, to within 0.01 eV. Here k is in the reciprocal axes of the conventional cell."]}, "run_times": {"relaxation_and_ground_state": ["The learned potential PET-MAD, first guess at the structure, which DFT may not use (30 atoms): 21 s on 4 vCPUs (AMD EPYC).", "r²SCAN+rVV10 single point, 2 runs (30 atoms, 24 k-points, spin-polarised): 9 to 13 s each on 16 vCPUs.", "r²SCAN+rVV10 relaxation, 3 runs (30 atoms): from 12 s (108 k-points, 2 steps) to 18 s (24 k-points, 10 steps) on 16 vCPUs (AMD EPYC), summing to 46 s.", "r²SCAN+rVV10 single point with band energies, 3 runs (30 atoms, 24 k-points): from 5 s (bands at 17 k-points) to 9 s (bands at 42 k-points) on 16 vCPUs (AMD EPYC), summing to 23 s.", "Together these used 26 vCPU-minutes."]}}